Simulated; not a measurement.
{"formula": "Mg4Ni2Sn5", "space_group": "P2/m", "property": "Bader charges", "method": {"name": "r²SCAN, with Bader's analysis of the density", "program": "our DFT code", "known_error": "In our tests on over 100 crystals, our DFT code's and VASP's mean charges of an element differed by 0.01 e in the median, and by about 0.3 e at most, in perchlorates, where our DFT code's match a calculation with all the electrons."}, "notes": ["Sites are numbered by element in the order of the structure's list, and are given only where an element's atoms differ by 0.05 e or more.", "A Bader charge is not an oxidation state: in a salt it's usually smaller, and in an alloy it also counts how the atoms share the space.", "Our own script averages the atoms' charges, and gives any maximum of the density on a bond between two like atoms of a non-metal or metalloid to those atoms.", "Electrons between the atoms, as in an electride, count as an atom's unless the density has a maximum there.", "The values leave out spin–orbit coupling.", "The remaining notes are on the crystal's structure and ground state.", "r²SCAN puts grey tin, the reference for Sn, about 0.1 eV per atom too far below white tin, the metal (against the real difference in Mehl et al., arXiv:2010.07168). So a metal's formation energy can be about 0.1 eV too high for each Sn atom, as our fit to measured intermetallics also finds, with a wide scatter. That changes its energy above the hull only where elemental Sn is a competing phase."], "values": {"mean_charges_e": {"Mg": 1.56, "Ni": -1.45, "Sn": -0.67}, "charges_of_unlike_sites_e": {"Sn1": -0.53, "Sn2": -0.63, "Sn3": -0.78}, "mean_basin_volumes_Å3": {"Mg": 6.5, "Ni": 22.3, "Sn": 31.6}}, "structure": {"cell": {"a": 7.497, "b": 3.353, "c": 9.109, "beta": 92.2}, "sites": [["Mg", "2m", 0.3056, 0, 0.1532], ["Mg", "2m", 0.313, 0, 0.5657], ["Ni", "2n", 0.4222, 0.5, 0.3644], ["Sn", "1b", 0, 0.5, 0], ["Sn", "2n", 0.0677, 0.5, 0.3432], ["Sn", "2n", 0.364, 0.5, 0.8551]], "relaxed_in": "r²SCAN", "starting_structure": "a calculated one from the Alexandria database"}, "ground_state": {"method": "r²SCAN", "program": "our DFT code", "energy_above_hull_meV_per_atom": 139, "magnetic_order": "none"}, "run_times": {"this_property": ["Our DFT code, r²SCAN single point with Bader charges (11 atoms, 400 k-points): 22 s on 16 vCPUs (AMD EPYC)."]}}